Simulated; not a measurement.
{"formula": "NaB15", "space_group": "I2_12_12_1", "property": "Bader charges", "method": {"name": "r²SCAN, with Bader's analysis of the density", "program": "our DFT code", "known_error": "In our tests on over 100 crystals, our DFT code's and VASP's mean charges of an element differed by 0.01 e in the median, and by about 0.3 e at most, in perchlorates, where our DFT code's match a calculation with all the electrons."}, "notes": ["Sites are numbered by element in the order of the structure's list, and are given only where an element's atoms differ by 0.05 e or more.", "A Bader charge is not an oxidation state: in a salt it's usually smaller, and in an alloy it also counts how the atoms share the space.", "Our own script averages the atoms' charges, and gives any maximum of the density on a bond between two like atoms of a non-metal or metalloid to those atoms.", "The remaining notes are on the crystal's structure and ground state.", "The gap in r²SCAN is typically 20 to 30% too narrow, by our tests."], "structure": {"cell": {"a": 5.691, "b": 8.214, "c": 10.393}, "sites": [["Na", "4b", 0.25, 0.1491, 0], ["B", "4c", 0, 0.25, 0.3649], ["B", "8d", 0.004, 0.4611, 0.3325], ["B", "8d", 0.022, 0.047, 0.6709], ["B", "8d", 0.081, 0.3391, 0.8108], ["B", "8d", 0.0947, 0.3375, 0.191], ["B", "8d", 0.2319, 0.3368, 0.6601], ["B", "8d", 0.2384, 0.4684, 0.9172], ["B", "8d", 0.2413, 0.1368, 0.4133]], "relaxed_in": "r²SCAN", "starting_structure": "a calculated one from the Open Quantum Materials Database"}, "values": {"mean_charges_e": {"Na": 0.85, "B": -0.06}, "charges_of_unlike_sites_e": {"B1": 0.02, "B2": -0.19, "B3": 0.11, "B4": -0.1, "B5": -0.08, "B6": -0.32, "B7": 0.01, "B8": 0.13}, "mean_basin_volumes_Å3": {"Na": 7.3, "B": 7.6}}, "ground_state": {"method": "r²SCAN", "program": "our DFT code", "energy_above_hull_meV_per_atom": 0, "magnetic_order": "none"}, "run_times": {"this_property": ["Our DFT code, r²SCAN single point with Bader charges (32 atoms, 192 k-points): 45 s on 16 vCPUs (Intel Xeon)."]}}